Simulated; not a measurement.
{"formula": "W4Mo3", "space_group": "C2/m", "property": "Bader charges", "method": {"name": "r²SCAN, with Bader's analysis of the density", "program": "our DFT code", "known_error": "In our tests on over 100 crystals, our DFT code's and VASP's mean charges of an element differed by 0.01 e in the median, and by about 0.3 e at most, in perchlorates, where our DFT code's match a calculation with all the electrons."}, "notes": ["A Bader charge is not an oxidation state: in a salt it's usually smaller, and in an alloy it also counts how the atoms share the space.", "Our own script averages the atoms' charges, and gives any maximum of the density on a bond between two like atoms of a non-metal or metalloid to those atoms.", "Electrons between the atoms, as in an electride, count as an atom's unless the density has a maximum there.", "The values leave out spin–orbit coupling."], "values": {"mean_charges_e": {"W": -0.08, "Mo": 0.1}, "mean_basin_volumes_Å3": {"W": 16.4, "Mo": 15.0}}, "structure": {"cell": {"a": 9.483, "b": 4.469, "c": 5.244, "beta": 95.81}, "sites": [["W", "4i", 0.1431, 0, 0.5717], ["W", "4i", 0.4293, 0, 0.7147], ["Mo", "2a", 0, 0, 0], ["Mo", "4i", 0.2853, 0, 0.1432]], "relaxed_in": "r²SCAN", "starting_structure": "a calculated one from the Alexandria database"}, "ground_state": {"method": "r²SCAN", "program": "our DFT code", "energy_above_hull_meV_per_atom": 5, "magnetic_order": "none"}, "run_times": {"this_property": ["Our DFT code, r²SCAN single point with Bader charges (7 atoms, 864 k-points): 18 s on 16 vCPUs (AMD EPYC)."]}}